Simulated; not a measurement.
{"formula": "CuZn2AlSe4", "space_group": "I-42m", "property": "Pockels effect", "method": {"name": "r²SCAN perturbation theory for χ⁽²⁾, the Raman tensors, the Born charges and the vibrations at Γ, in a clamped cell at 0 K and at low optical frequency", "program": "The DFT code, with our own scripts for combining those by Veithen, Gonze and Ghosez's formula", "known_error": "In our tests on three crystals whose gaps in r²SCAN are under 1.5 eV, CdSe's r was 0.9 times the measured one, GaAs's 1.4 times, and CuCl's had the wrong sign."}, "notes": ["r is in Voigt's notation, with x, y and z along a, b and c. Symmetry gives the entries that aren't listed, and all change sign in the inverted crystal.", "Each largest value is over all polarisations of the light and directions of the field. The field's sense, which isn't given, is the one that makes r positive, and its parts' signs follow that.", "A field E changes the refractive index n by −n³rE/2.", "The remaining notes are on the crystal's structure and ground state.", "r²SCAN puts Cu's and Ag's filled d levels too high, so such a compound's gap is typically 0.6 to 1.1 eV too narrow, and can close."], "caution": "Some of these results are doubtful; see the notes after them.", "structure": {"cell": {"a": 5.631, "c": 11.186}, "sites": [["Cu", "2a", 0, 0, 0], ["Zn", "4d", 0, 0.5, 0.25], ["Al", "2b", 0, 0, 0.5], ["Se", "8i", 0.2486, 0.2486, 0.3782]], "relaxed_in": "r²SCAN", "starting_structure": "a calculated one, made by putting other elements into a structure from the Materials Project or the Crystallography Open Database and relaxing it with the learned potential PET-OMat"}, "values": {"largest_r_pm_per_V": 1.93, "largest_n3r_pm_per_V": 33.7, "largest_n3r_over_the_permittivity_along_the_field_pm_per_V": 3.63, "of_the_largest_r": {"light_polarised": "at θ = 51° from z and φ = 45° from x", "field": "at θ = 62° from z and φ = 45° from x", "electrons_part_pm_per_V": 1.37, "ions_part_pm_per_V": 0.57, "clamped_permittivity_along_the_field": 9.3, "vibrations_that_give_most": [{"frequency_cm-1": 162, "part_pm_per_V": 0.37, "kinetic_energy": "47% on Cu, 26% on Se and 25% on Zn"}]}, "r_pm_per_V": {"r41": 1.76, "r63": 1.47}, "electrons_parts_pm_per_V": {"r41": 1.19, "r63": 1.19}, "ions_parts_pm_per_V": {"r41": 0.56, "r63": 0.29}, "refractive_indices_for_light_polarised": {"across c": 2.595, "along c": 2.59}}, "ground_state": {"method": "r²SCAN", "program": "dft", "energy_above_hull_meV_per_atom": 0, "magnetic_order": "none"}, "notes_on_the_results": {"notes": ["The electrons' response keeps r²SCAN's own gap, which is about 1.5 eV on its k-mesh, though a mesh can miss the band edges. The cell is clamped, as above its acoustic resonances, so the part that a piezoelectric strain adds is left out.", "The product n³r is largest for about the same light and field as r.", "The ratio of n³r to the clamped permittivity along the field is largest for about the same light and field as r.", "The k-points, the basis and the real-space grids leave an error of up to about 11% of the largest entry of χ⁽²⁾ or of the Raman tensors. That is the program's own bound, whose part from the k-points was 2 to 25 times the true error in our tests. Where copper's 3d shell is filled, it lies too high in r²SCAN, which tends to make the gap far too narrow, so the electrons' response may be several times too large."]}, "run_times": {"this_property": ["r²SCAN DFPT Raman tensors and χ⁽²⁾ with their ground state (8 atoms, 4×4×4 k-mesh, 8×8×8 k-mesh for the field's response in a reduced basis): 15 min on 16 vCPUs (Intel Xeon).", "r²SCAN DFPT Γ-point phonons, permittivity and Born charges with their ground state (8 atoms, 147 k-points, 256-point k-mesh for the field's response in a reduced basis): 3.4 min on 16 vCPUs (AMD EPYC).", "r²SCAN DFPT permittivity and Born charges with their ground state (8 atoms, 600 k-points, 600-point k-mesh for the field's response in a reduced basis): 9.9 min on 16 vCPUs (Intel Xeon).", "Together these used 7.6 vCPU-hours."]}}